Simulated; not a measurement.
{"formula": "BaCaIrGa", "space_group": "R3m", "property": "orbital make-up of the electronic states", "method": {"name": "r²SCAN+rVV10, with Löwdin's projections of the states", "program": "our DFT code", "known_error": "In our tests on 61 crystals, our DFT code and VASP agreed within 0.05 eV on a centre and 1 point on a share nine times in ten, but another choice of orbitals often changes a share by 10 to 60% of itself, and typically moves a centre by 0.1 eV, or by 0.3 for an early metal's d and 0.7 for a metal's p."}, "notes": ["Our DFT code projects the states on free atoms' orbitals, made orthogonal by Löwdin's method, and our own script averages over energy, so counts and shares are approximate.", "A shell's centre is the mean energy of the middle 80% of its filled states, over all its element's atoms, and its marks are the means around their 10% and 90% points. Its count includes its share of the bonds, so a formally empty shell has one too.", "Energies are from the Fermi level, and states are counted down to −12 eV, or −17 for Ba 5p, Ga 4s and Ga 4p. A shell may have gaps between its marks, so its centre is a mean and needn't be a level. Weight in a distant band can pull a mark far out, and the centre too.", "Densities of states are of both spins, and are converged to about 5%, except beside narrow peaks and in dips. Those at the Fermi level are averaged over about 0.1 eV, so beside a steep edge they take in its tail.", "The rest of the states lies in shells that aren't named, such as most elements' outer s, or in no orbital, as between the atoms. Most metals' empty p shells aren't projected on, so their neighbours' counts and shares take in part of that weight.", "The empty d shells of Ba and Ca are projected on for the shares, and not for the counts.", "The d shells of Ba and Ca are wide enough to take in part of the neighbours' states, so their weight at the Fermi level can be too high.", "These states are calculated without spin–orbit coupling, which would split Ba 5p and Ir 5d."], "caution": "The crystal's structure or ground state is in some doubt; see the notes after the results.", "structure": {"cell": {"a": 4.308, "c": 23.859}, "sites": [["Ba", "3a", 0, 0, 0], ["Ca", "3a", 0, 0, 0.169], ["Ir", "3a", 0, 0, 0.7595], ["Ga", "3a", 0, 0, 0.4278]], "relaxed_in": "r²SCAN+rVV10", "starting_structure": "a calculated one from the Alexandria database"}, "values": {"filled_shells": {"Ba 5p": {"electrons_per_atom": 6.0, "centre_eV": -14.16, "lower_mark_eV": -14.4, "upper_mark_eV": -14.0}, "Ir 5d": {"electrons_per_atom": 8.4, "centre_eV": -2.48, "lower_mark_eV": -3.7, "upper_mark_eV": -1.5}, "Ga 4s": {"electrons_per_atom": 1.5, "centre_eV": -6.86, "lower_mark_eV": -8.0, "upper_mark_eV": -2.3}, "Ga 4p": {"electrons_per_atom": 2.5, "centre_eV": -2.94, "lower_mark_eV": -5.1, "upper_mark_eV": -0.6}}, "states_at_the_fermi_level_per_eV_per_atom": 0.6, "mean_states_per_eV_per_atom_in_ranges_from_the_fermi_level": {"−1.5 to 0 eV": 0.45, "−0.3 to 0 eV": 0.35, "0 to 0.3 eV": 1.27, "0 to 1.5 eV": 0.89}, "shares_at_the_fermi_level_percent": {"Ga 4p": 25, "Ba 5d": 24, "Ir 5d": 15, "Ca 3d": 14, "Ga 4s": 2, "the rest": 19}, "states_at_the_fermi_level_per_eV_per_atom_of_its_element": {"Ba 5d": 0.59, "Ca 3d": 0.35, "Ir 5d": 0.36, "Ga 4s": 0.053, "Ga 4p": 0.61}}, "ground_state": {"method": "r²SCAN+rVV10", "program": "our DFT code", "energy_above_hull_meV_per_atom": 61, "magnetic_order": "none"}, "notes_on_the_results": {"notes": ["Within 1.5 eV of the Fermi level the density of states, per eV and atom and averaged over about 0.1 eV, is highest (1.50) at +0.95 eV. It stays above half of that from +0.83 to +1.13 eV. Within 1.5 eV of the Fermi level it is lowest (0.073) at −1.00 eV.", "The remaining notes are on the crystal's structure and ground state.", "Spin–orbit coupling takes the ground state's density of states at the Fermi level from 0.60 to 0.45 per eV per atom. So large a change may come from a sharp peak, and is then unreliable."]}, "run_times": {"this_property": ["Our DFT code, r²SCAN+rVV10 single point with density of states, 2 runs (4 atoms, 10×10×10 k-mesh, 18×18×18 k-mesh for the density of states): 32 to 36 s each on 16 vCPUs (AMD EPYC).", "Of these, the runs added for the analysis of the shells (methods run: r²SCAN+rVV10) used 9.6 vCPU-minutes.", "Of these, the runs added for the analysis of the Fermi level (methods run: r²SCAN+rVV10) used 8.5 vCPU-minutes.", "A calculation may also rest on runs that weren't added for it."]}}